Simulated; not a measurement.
{"formula": "BaWF6", "space_group": "C2/m", "property": "refractive index and optical absorption", "method": {"name": "r²SCAN+U by independent particles, moved to HSE06's gap, without excitons, local fields, phonons or spin–orbit coupling", "program": "dft", "known_error": "We have no test on magnets, and in our tests on 54 other crystals with direct gaps over 1.2 eV, it missed the refractive index measured below the gap by 3% on average."}, "notes": ["In a magnet one shift for all transitions is crude, and those within an ion's own shell, which colour many such crystals, are missing. If p, d or f levels of W form a band edge, spin–orbit coupling mixes them, which can brighten a weak or forbidden transition, though not one that parity forbids, and can shrink the spread between polarisations.", "Spin–orbit coupling, which is left out, may change the gap and this spectrum.", "The onsets share the error of HSE06's gap. In our one test on a magnet of a 4d or 5d metal HSE06's gap was about 2 eV wider than the measured one, and in 44 magnetic insulators of 3d metals it missed by 0.7 eV on average.", "Coordinates of k are in the reciprocal axes of the conventional cell.", "The remaining notes are on the crystal's structure and ground state.", "The gap in r²SCAN+U may be too narrow, but a U on Mo or W can also open a gap in a crystal that is really a metal.", "The magnetic orders were compared without spin–orbit coupling, which is strong on W, and can change which is lowest.", "r²SCAN+U can choose the wrong magnetic order, or give one to a crystal that really has none."], "caution": "The crystal's structure or ground state is in some doubt; see the notes after the results.", "values": {"refractive_index_at_long_wavelengths": 1.6, "electronic_permittivity": 2.55, "refractive_index_at_589_nm": 1.62, "refractive_index_at_589_nm_by_polarisation": {"at 44° from c": 1.58, "along b": 1.63, "at 19° from a": 1.64}, "birefringence_at_long_wavelengths": 0.051, "birefringence_at_589_nm": 0.058, "abbe_number": null, "onset_of_direct_absorption_at_1_per_μm_eV": 5.54, "onset_above_band_gap_eV": 3.38, "onset_of_direct_absorption_at_10_per_μm_eV": 6.73, "direct_absorption_at_589_nm_per_μm": 0, "efficiency_of_an_ideal_solar_cell_0.5_μm_thick_by_direct_absorption_percent": 2.3}, "structure": {"cell": {"a": 7.445, "b": 7.945, "c": 4.639, "beta": 114.5}, "sites": [["Ba", "2a", 0, 0, 0], ["W", "2b", 0, 0.5, 0], ["F", "4i", 0.2211, 0, 0.6411], ["F", "8j", 0.0964, 0.3255, 0.8072]], "relaxed_in": "r²SCAN+U (U = 3 eV on W)", "starting_structure": "a calculated one from the Alexandria database"}, "ground_state": {"method": "r²SCAN+U", "program": "dft", "energy_above_hull_meV_per_atom": 68, "magnetic_order": "ferromagnetic", "kind_of_order_is_decided_in_this_method": false}, "notes_on_the_results": {"notes": ["Every transition is moved down by 0.16 eV, which makes the least direct gap 2.18 eV, as in HSE06. That is also its band gap, to within 0.02 eV.", "The transition across r²SCAN+U's least direct gap, at the zone-boundary point k = (0, 1, 0), is forbidden or nearly so: its Kane energy 2|p|²/m is under 0.01 eV. No transition at that point up to 3.0 eV higher has a mean Kane energy of 1 eV.", "Direct absorption that is under 1 per μm, but can still matter in a thick piece, begins at the least direct gap of 2.18 eV.", "Some polarisation reaches 1 per μm at 5.35 eV, and at 5.94 eV all of them do, a spread of 0.59 eV. The first polarisation lies at 38° from a and the last nearly perpendicular to the ab plane, 57° apart. In between, the strongest absorption falls back to 1.9 per μm, at 5.86 eV.", "Up to 9 eV, the mean ε₂, smoothed by 0.1 eV, has peaks of 1.1 at 7.0 eV and 1.7 at 8.1 eV.", "The mean index doesn't rise from 656 nm to 486, where it is 1.61 and 1.60, so it has no Abbe number.", "Sunlight (AM1.5G) offers 11.3 mA/cm² above the band gap of 2.16 eV, of which a film 500 nm thick on a mirror, with no reflection at its front, absorbs 1.4. With only the radiative loss of a perfect absorber with that gap, a film's efficiency would be 2.3%.", "The remaining notes are on the crystal's structure and ground state.", "The crystal lies 68 meV per atom above another structure of this formula, one built by analogy with a form of BaCrF₆, in space group C2/m too but with its atoms arranged differently.", "The magnetic order is undecided, since the lowest states are too close to rank with confidence.", "The gap depends on the order: in r²SCAN+U and on the same k-points, another state, with opposed spins and no net moment, has a gap that is 0.09 eV wider."]}, "run_times": {"this_property": ["HSE06 single point with band energies, 2 runs (8 atoms, 75 k-points, bands at 6 k-points, spin-polarised): 26 to 45 s each on 16 vCPUs (AMD EPYC).", "PBEsol+U single point, 2 runs (8 atoms, 24 k-points, spin-polarised): 5 s each on 4 vCPUs (AMD EPYC).", "PBEsol+U search for the lowest filling of the orbitals (8 atoms, 24 k-points, spin-polarised, light settings): 26 s on 4 vCPUs (AMD EPYC).", "r²SCAN+U single point with independent-particle optics (8 atoms, 288 k-points, 71 bands, k·p interpolation between the k-points, spin-polarised): 77 s on 4 vCPUs (AMD EPYC).", "r²SCAN+U single point with independent-particle optics (8 atoms, 288 k-points, 1 k-point for the optics, 23 empty bands, spin-polarised): 58 s on 4 vCPUs (AMD EPYC).", "Together these used 30 vCPU-minutes."]}}